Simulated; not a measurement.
{"formula": "KScO2", "space_group": "R-3m", "property": "surface energy and band edges", "of": {"face": "(0 0 0 1)", "termination": "half a plane of K, with O at 1.97 Å beneath it as cut"}, "method": {"name": "r²SCAN on a slab, with HSE06 for the band edges that are marked so", "program": "dft", "known_error": "In our tests on ten faces, ionisation energies were on average 0.4 eV off in HSE06 and 0.8 in r²SCAN, and up to 1.1 and 1.7 too low (MgO), and seven faces' affinities 0.3 and 0.4 eV off on average, and up to 0.9 and 1.2; the surface energy is untested."}, "notes": ["The cut leaves half of one plane on each side, and a face that ends in a whole plane can have very different values.", "The cut breaks 33.6 K–O (2.70 Å) bonds per nm², for the two new faces together.", "The slab is bare and stoichiometric. A learned potential (PET-OMat) chose its cut and starting positions, from which r²SCAN relaxed it, with its middle held. A reconstruction may have been missed.", "The remaining notes are on the crystal's structure and ground state.", "The gap in r²SCAN is typically 20 to 30% too narrow, by our tests."], "caution": "Some of these results are doubtful; see the notes after them.", "values": {"surface_energy_J_per_m2": 0.89, "ionisation_energy_eV": 1.09, "electron_affinity_eV": -3.09, "ionisation_energy_hse06_eV": 1.64, "electron_affinity_hse06_eV": -3.73, "tensile_surface_stress_averaged_over_directions_N_per_m": 0.3, "outer_atoms_move_out_from_slab_middle_A": {"K": -0.29}}, "structure": {"cell": {"a": 3.213, "c": 18.314}, "sites": [["K", "3a", 0, 0, 0], ["Sc", "3b", 0, 0, 0.5], ["O", "6c", 0, 0, 0.226]], "relaxed_in": "r²SCAN", "starting_structure": "a calculated one from the Materials Project", "slab": {"atoms": 32, "thickness_A": 24.4, "surface_cell": {"a": 3.21, "b": 5.57, "gamma": 90.0}}}, "ground_state": {"method": "r²SCAN", "program": "dft", "energy_above_hull_meV_per_atom": 0, "magnetic_order": "none"}, "notes_on_the_results": {"notes": ["The ionisation energy lies outside the usual range, so it may be wrong.", "The electron affinity lies outside the usual range, so it may be wrong.", "The slab's lowest empty level lies 3.5 eV below the crystal's conduction band. It isn't counted as a state of the face, since it is bound by under 0.7 eV, if at all, and so probably spreads into the vacuum."]}, "run_times": {"this_property": ["The learned potential PET-OMat, first guess at the structure, which DFT may not use (4 atoms): 9 s on 4 vCPUs (AMD EPYC).", "The learned potential PET-OMat, screening and relaxations of candidate slabs, 3 runs (at most 128 atoms): from 26 s (1 face) to 2.5 min (13 faces) on 16 vCPUs (AMD EPYC), summing to 4.0 min.", "r²SCAN relaxation in a fixed cell, 6 runs (cell with vacuum): from 9 s (24 atoms, 15 k-points, 5 steps) to 27 s (64 atoms, 9 k-points, 4 steps) on 16 vCPUs (AMD EPYC), summing to 1.7 min.", "r²SCAN single point, 7 runs: from 6 s (4 atoms, 231 k-points) to 27 s (48 atoms, 4 k-points, cell with vacuum) on 4 vCPUs (AMD EPYC), summing to 94 s.", "r²SCAN single point, 5 runs (cell with vacuum): from 12 s (40 atoms, 21 k-points) to 41 s (64 atoms, 16 k-points) on 16 vCPUs (AMD EPYC), summing to 1.7 min.", "r²SCAN single point with band energies, 3 runs (cell with vacuum): from 24 s (32 atoms, 54 k-points, bands at 37 k-points) to 72 s (64 atoms, 16 k-points, bands at 20 k-points) on 16 vCPUs (AMD EPYC), summing to 2.1 min.", "r²SCAN single point with band energies, 2 runs (4 atoms, bands at 1 k-point): 4 s (100 k-points) and 5 s (196 k-points) on 4 vCPUs (AMD EPYC).", "HSE06 single point with band energies (4 atoms, 100 k-points, bands at 4 k-points): 6 s on 16 vCPUs (AMD EPYC).", "HSE06 single point, 3 runs (cell with vacuum): from 18 s (24 atoms, 15 k-points) to 47 s (48 atoms, 4 k-points) on 16 vCPUs (AMD EPYC), summing to 84 s.", "Together these used 3.1 vCPU-hours.", "These runs were for 3 cuts of its faces together."]}}